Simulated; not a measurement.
{"formula": "Ti2W5", "space_group": "R-3m", "property": "surface energy and work function", "of": {"face": "(1 0 -1 1)", "termination": "Ti, with W at 0.54 Å beneath it as cut"}, "method": {"name": "r²SCAN on a slab", "program": "dft", "known_error": "In our r²SCAN tests, work functions were 0.2 eV too low on average and up to 0.7 (37 faces of 16 crystals), and five elements' mean surface energies within 21% of measurement; compounds' are untested."}, "notes": ["The surface stress is rough: in our test on one face of a metal, it went from 0.8 to 1.9 N/m with the mesh and the thickness.", "The cut breaks 41.1 Ti–W (2.72 to 3.16 Å), 24.0 W–W (2.71 to 3.19 Å) and 3.4 Ti–Ti (2.82 Å) bonds per nm², for the two new faces together.", "The slab is bare and stoichiometric. A learned potential (PET-OMat) chose its cut and starting positions, from which r²SCAN relaxed it. A reconstruction may have been missed, and no other thickness was tried.", "The values leave out spin–orbit coupling."], "structure": {"cell": {"a": 4.481, "c": 19.14}, "sites": [["Ti", "6c", 0, 0, 0.4264], ["W", "3a", 0, 0, 0], ["W", "6c", 0, 0, 0.1457], ["W", "6c", 0, 0, 0.2846]], "relaxed_in": "r²SCAN", "starting_structure": "a guess, made by putting other elements into another crystal's structure, and relaxing or resizing it with learned potentials", "slab": {"atoms": 28, "thickness_A": 15.2, "surface_cell": {"a": 4.48, "b": 6.88, "gamma": 109.0}}}, "values": {"surface_energy_J_per_m2": 3.2, "work_function_eV": 3.82, "tensile_surface_stress_averaged_over_directions_N_per_m": 2.3, "outer_atoms_move_out_from_slab_middle_A": {"Ti": -0.17}}, "ground_state": {"method": "r²SCAN", "program": "dft", "energy_above_hull_meV_per_atom": 17, "magnetic_order": "none"}, "run_times": {"this_property": ["The learned potential PET-OMat, first guess at the structure, which DFT may not use (7 atoms): 8 s on 4 vCPUs (AMD EPYC).", "The learned potential PET-OMat, screening and relaxations of candidate slabs, 3 runs (at most 112 atoms): from 30 s (1 face) to 2.2 min (16 faces) on 16 vCPUs (AMD EPYC), summing to 3.3 min.", "r²SCAN relaxation in a fixed cell, 4 runs (cell with vacuum): from 16 s (14 atoms, 81 k-points, 6 steps) to 93 s (28 atoms, 81 k-points, 6 steps) on 16 vCPUs (Intel Xeon), summing to 3.1 min.", "r²SCAN single point, 2 runs (cell with vacuum): 58 s (35 atoms, 56 k-points) and 1.8 min (28 atoms, 104 k-points) on 16 vCPUs (Intel Xeon).", "r²SCAN single point, 5 runs: from 72 s (14 atoms, 169 k-points, cell with vacuum) to 3.8 min (7 atoms, 1,872 k-points) on 4 vCPUs (Intel Xeon), summing to 11 min.", "Together these used 3.2 vCPU-hours.", "These runs were for 4 cuts of its faces together."]}}